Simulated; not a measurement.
{"formula": "BaLaFe2O6", "space_group": "Fm-3m", "property": "magnetic ground state among collinear orders", "method": {"name": "r²SCAN+U (U = 2.5 eV on Fe)", "program": "dft", "known_error": "On oxides and halides with a U in our tests, it told rightly whether a magnet has a net moment or is an antiferromagnet in 158 of 184, missed measured ordered moments by 0.3 μB on average, and gave an order to 10 of 11 that really have none. Its competing phases and elements may have used any of our builds. Put on one zero, their energies agreed within 0.13 meV per atom in nine of ten, but about one magnetic run in fifty ended in another state."}, "notes": ["The moments are spins alone, and a site's is that within a sphere whose radius is about 0.4 of its atom's shortest bond."], "caution": "Some of these results are doubtful; see the notes after them.", "values": {"magnetic_order": "antiferromagnetic", "kind_of_order_is_decided_in_this_method": false, "net_moment_μB_per_formula_unit": 0.0, "site_moments_μB": {"Fe": [3.74, -3.74], "O": [0.12, -0.12, 0.07, -0.07, 0.0]}, "list_of_orders": [{"order": "the ground state's order (spins opposed in 1/6 of the Fe–Fe pairs at 3.94 Å)", "energy_meV_per_magnetic_atom": -5.5}, {"order": "parallel spins", "energy_meV_per_magnetic_atom": 0}, {"order": "spins opposed in half of the Fe–Fe pairs at 3.94 Å", "energy_meV_per_magnetic_atom": 15.0}, {"order": "spins opposed in 1/3 of the Fe–Fe pairs at 3.94 Å", "energy_meV_per_magnetic_atom": 20}, {"order": "spins opposed in all of the Fe–Fe pairs at 3.94 Å", "energy_meV_per_magnetic_atom": 143}]}, "structure": {"cell": {"a": 7.871}, "sites": [["Ba", "4a", 0, 0, 0], ["La", "4b", 0.5, 0.5, 0.5], ["Fe", "8c", 0.25, 0.25, 0.25], ["O", "24d", 0, 0.25, 0.25]], "relaxed_in": "r²SCAN+U (U = 2.5 eV on Fe)", "starting_structure": "a calculated one from the Materials Project"}, "ground_state": {"method": "r²SCAN+U", "program": "dft", "energy_above_hull_meV_per_atom": 48}, "notes_on_the_results": {"notes": ["By their coarse meshes of k-points, the list's energies can be several meV off.", "Another structure of this formula, one built by analogy with a form of BaLaMn₂O₆, in space group P4/mmm, lies 44 meV per atom below the crystal.", "The magnetic order is undecided, since the lowest states are too close to rank with confidence. One of them has a net moment of 9.0 μB per formula unit, and the values are for another. Spins are opposed in 1/6 of the Fe–Fe pairs at 3.94 Å and in 1/3 at 5.57 Å. The spins form (100) layers 3.9 Å apart, two up and two down. The pairs that O bridges at over 140° are Fe–O–Fe at 3.94 Å (180°), 1/6 opposed.", "This is the lowest state found from eight collinear starts. The list's distances and energies, per Fe, are from rougher runs with fewer k-points, on the structure relaxed from parallel spins. With the two compared states relaxed and with the full k-points, this state lies 3.3 meV per Fe below parallel spins. The list leaves out further states, from +40 up.", "The electrons with a U may settle in several states, and this is the lowest that a search found in this cell.", "The crystal comes out as a metal with its U, which suits insulators: a U favours moments, and an order of charges or orbitals that would open a gap can be missed."]}}